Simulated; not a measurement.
{"formula": "DySe2", "space_group": "P4/nmm", "property": "Bader charges", "method": {"name": "r²SCAN, with Bader's analysis of the density", "program": "our DFT code", "known_error": "In our tests on ten compounds of lanthanides with 4f in the core, our DFT code's charge on the lanthanide was 0.03 to 0.08 e higher than VASP's, and no other element's differed by more."}, "notes": ["Sites are numbered by element in the order of the structure's list, and are given only where an element's atoms differ by 0.05 e or more.", "A Bader charge is not an oxidation state: in a salt it's usually smaller, and in an alloy it also counts how the atoms share the space.", "Our own script averages the atoms' charges, and gives any maximum of the density on a bond between two like atoms of a non-metal or metalloid to those atoms.", "Electrons between the atoms, as in an electride, count as an atom's unless the density has a maximum there.", "The remaining notes are on the crystal's structure and ground state.", "A real form can lie above another if it is made at high pressure or temperature. DFT can also misrank two forms, as r²SCAN puts rutile above anatase, and hcp Co above bcc.", "Dy is calculated as trivalent, with its 4f electrons held in the core, so their moment and levels are left out. Its PAW file is pslibrary's, regenerated with an added f projector that was set by agreement with VASP."], "structure": {"origin_choice": 2, "cell": {"a": 4.06, "c": 8.275}, "sites": [["Dy", "2c", 0.25, 0.25, 0.2731], ["Se", "2a", 0.75, 0.25, 0], ["Se", "2c", 0.25, 0.25, 0.6306]], "relaxed_in": "r²SCAN", "starting_structure": "a calculated one from the Materials Project"}, "values": {"mean_charges_e": {"Dy": 1.88, "Se": -0.94}, "charges_of_unlike_sites_e": {"Se1": -0.63, "Se2": -1.25}, "mean_basin_volumes_Å3": {"Dy": 15.8, "Se": 26.2}}, "ground_state": {"method": "r²SCAN", "program": "our DFT code", "energy_above_hull_meV_per_atom": 34, "magnetic_order_without_4f_moments": "none"}, "notes_on_the_results": {"notes": ["The remaining notes are on the crystal's structure and ground state.", "Another structure of this formula, one built by analogy with a form of PmSe₂, in space group P2_1/c, lies 18 meV per atom below the crystal."]}, "run_times": {"this_property": ["Our DFT code, r²SCAN single point with Bader charges (6 atoms, 648 k-points): 17 s on 4 vCPUs (AMD EPYC)."]}}